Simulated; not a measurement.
{"formula": "Pb5V3O12Cl", "space_group": "P6_3/m", "property": "band gap under pressure", "method": {"name": "r²SCAN, from cells of slightly less and more volume with the shape and atoms relaxed, at 0 K", "program": "dft", "known_error": "In our tests of r²SCAN on nine mostly stiff crystals without moments, the gap's dE/d ln V was on average 1.0 eV from the measured one and its dE/dP 7 meV per GPa, though a soft crystal's error per GPa can be many times that."}, "notes": ["The slopes leave out spin–orbit coupling, which can change them.", "The remaining notes are on the crystal's structure and ground state.", "In our tests on thirteen oxides of pentavalent V, the gap in r²SCAN was from 13% narrower than the measured one to 30% wider, and more often wider.", "With spin–orbit coupling a gap in r²SCAN is usually too narrow, so it needn't be nearer the real one than the gap without."], "caution": "Some of these results are doubtful; see the notes after them.", "values": {"gap_slope_with_pressure_meV_per_GPa": -61.7, "gap_slope_with_log_volume_eV": 3.04, "least_direct_gap_slope_with_log_volume_eV": 3.91, "hydrostatic_bulk_modulus_GPa": 49.2}, "structure": {"cell": {"a": 10.443, "c": 7.264}, "sites": [["Pb", "4f", "1/3", "2/3", 0.0091], ["Pb", "6h", 0.2613, 0.0256, 0.25], ["V", "6h", 0.4132, 0.3858, 0.25], ["O", "6h", 0.1602, 0.656, 0.25], ["O", "6h", 0.5176, 0.1224, 0.25], ["O", "12i", 0.0877, 0.3591, 0.5634], ["Cl", "2b", 0, 0, 0]], "relaxed_in": "r²SCAN", "starting_structure": "a measured one from the Crystallography Open Database"}, "ground_state": {"method": "r²SCAN", "program": "dft", "energy_above_hull_meV_per_atom": 0, "band_gap_eV": 3.02, "band_gap_with_spin_orbit_eV": 2.86, "magnetic_order": "none"}, "notes_on_the_results": {"notes": ["With 2% less and more volume (steps of 0.02 in ln V), and the shape and atoms relaxed, the pressure changes by +1.02 and −0.95 GPa, which is a bulk modulus of 49.2 GPa. Each 1% of volume changes a by 0.47% and c by 0.07%.", "The r²SCAN gap changes by −60 meV when squeezed and by +62 meV when stretched, so dE/d ln V is 3.04 eV and dE/dP is −61.7 meV per GPa.", "The least direct gap changes by −83 meV when squeezed and by +73 meV when stretched, so its dE/d ln V is 3.91 eV and its dE/dP is −79.4 meV per GPa.", "Its elastic constants give a hydrostatic bulk modulus of 46.7 GPa instead, so the modulus and any slopes are rough.", "The remaining notes are on the crystal's structure and ground state.", "The ground state's band edges weren't searched for again with spin–orbit coupling, so its gap with that may be too wide."]}, "run_times": {"this_property": ["r²SCAN relaxation in a fixed cell, 7 runs (42 atoms, 80 k-points): from 18 s (3 steps) to 72 s (7 steps) on 16 vCPUs, summing to 4.8 min.", "r²SCAN single point with band energies, 3 runs (42 atoms, 36 k-points, bands at 23 k-points): 12 to 43 s each on 16 vCPUs (Intel Xeon), summing to 80 s.", "Together these used 99 vCPU-minutes."]}}